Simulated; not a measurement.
{"formula": "La4Cu3Ag", "space_group": "Pmm2", "property": "orbital make-up of the electronic states", "method": {"name": "r²SCAN, with Löwdin's projections of the states", "program": "our DFT code", "known_error": "In our tests on 61 crystals, our DFT code and VASP agreed within 0.05 eV on a centre and 1 point on a share nine times in ten, but another choice of orbitals often changes a share by 10 to 60% of itself, and typically moves a centre by 0.1 eV, or by 0.3 for an early metal's d and 0.7 for a metal's p."}, "notes": ["Our DFT code projects the states on free atoms' orbitals, made orthogonal by Löwdin's method, and our own script averages over energy, so counts and shares are approximate.", "A shell's centre is the mean energy of the middle 80% of its filled states, over all its element's atoms, and its marks are the means around their 10% and 90% points. Its count includes its share of the bonds, so a formally empty shell has one too.", "Energies are from the Fermi level, and states are counted down to −12 eV, or −17 for La 5d. A shell may have gaps between its marks, so its centre is a mean and needn't be a level. Weight in a distant band can pull a mark far out, and the centre too.", "Densities of states are of both spins, and are converged to about 5%, except beside narrow peaks and in dips. Those at the Fermi level are averaged over about 0.1 eV, so beside a steep edge they take in its tail.", "The rest of the states lies in shells that aren't named, such as most elements' outer s, or in no orbital, as between the atoms. Most metals' empty p shells aren't projected on, so their neighbours' counts and shares take in part of that weight.", "The d shell of La is wide enough to take in part of the neighbours' states, so its weight in the filled states and at the Fermi level can be too high.", "The f shell of La is empty in the free atom, so its count is mixed in from other states, and its weight in the filled states and at the Fermi level depends much on the projection."], "caution": "The crystal's structure or ground state is in some doubt; see the notes after the results.", "structure": {"cell": {"a": 4.089, "b": 4.69, "c": 10.827}, "sites": [["La", "1a", 0, 0, 0], ["La", "1b", 0, 0.5, 0.2961], ["La", "1c", 0.5, 0, 0.503], ["La", "1d", 0.5, 0.5, 0.7758], ["Cu", "1a", 0, 0, 0.7029], ["Cu", "1b", 0, 0.5, 0.5807], ["Cu", "1c", 0.5, 0, 0.2141], ["Ag", "1d", 0.5, 0.5, 0.078]], "relaxed_in": "r²SCAN", "starting_structure": "a calculated one from the Alexandria database"}, "values": {"filled_shells": {"La 5d": {"electrons_per_atom": 2.3, "centre_eV": -1.63, "lower_mark_eV": -4.1, "upper_mark_eV": -0.2}, "La 4f": {"electrons_per_atom": 0.1, "centre_eV": -1.49, "lower_mark_eV": -4.2, "upper_mark_eV": -0.1}, "Cu 3d": {"electrons_per_atom": 9.7, "centre_eV": -3.19, "lower_mark_eV": -3.6, "upper_mark_eV": -2.7}, "Ag 4d": {"electrons_per_atom": 9.7, "centre_eV": -5.47, "lower_mark_eV": -5.7, "upper_mark_eV": -5.0}}, "states_at_the_fermi_level_per_eV_per_atom": 0.76, "mean_states_per_eV_per_atom_in_ranges_from_the_fermi_level": {"−1.5 to 0 eV": 0.65, "−0.3 to 0 eV": 0.8, "0 to 0.3 eV": 0.89, "0 to 1.5 eV": 1.24}, "shares_at_the_fermi_level_percent": {"La 5d": 70, "La 4f": 7, "Cu 3d": 3, "Ag 4d": 1, "the rest": 19}, "states_at_the_fermi_level_per_eV_per_atom_of_its_element": {"La 5d": 1.07, "La 4f": 0.11, "Cu 3d": 0.066, "Ag 4d": 0.041}}, "ground_state": {"method": "r²SCAN", "program": "our DFT code", "energy_above_hull_meV_per_atom": 24, "magnetic_order": "ferromagnetic", "kind_of_order_is_decided_in_this_method": false}, "notes_on_the_results": {"notes": ["Within 1.5 eV of the Fermi level the density of states, per eV and atom and averaged over about 0.1 eV, is highest (1.88) at +0.90 eV. It stays above half of that from +0.23 to +1.38 eV. Within 1.5 eV of the Fermi level it is lowest (0.17) at the lower end of that range.", "The remaining notes are on the crystal's structure and ground state.", "The magnetic order is undecided, since the lowest states are too close to rank with confidence. DFT often gives a metal weak moments that the real one lacks, so this one's may not be real."]}, "run_times": {"this_property": ["Our DFT code, r²SCAN single point with density of states, 2 runs (8 atoms, 1,344-point k-mesh for the density of states, spin-polarised): 2.5 min (288 k-points) and 3.9 min (780 k-points) on 16 vCPUs (AMD EPYC)."]}}